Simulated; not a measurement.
{"formula": "Zr0.625Cr0.375O2", "space_group": "P2_1/c", "property": "random alloy", "of": {"alloy": "Zr1-xCrxO2", "x": 0.375}, "method": {"name": "r²SCAN on a special quasirandom cell of 48 atoms, at 0 K and without the entropy of mixing; the gap is HSE06's without spin–orbit coupling, from that cell's highest filled level to its lowest empty one", "program": "The DFT code, and icet 4.0 for the arrangement", "known_error": "In our tests on 44 magnetic insulators of 3d metals, HSE06 missed the measured gap, mostly an edge of absorption, by 0.7 eV on average, and was usually too wide."}, "notes": ["The gap is that of one small arrangement, whose outermost levels may lie on a few atoms, so it can differ in a larger cell.", "Without a U, r²SCAN's gap in a compound with moments on an open d shell can be several times too narrow, or missing.", "r²SCAN can choose the wrong magnetic order for an end member, or give one to a crystal that really has none.", "The distances are means over each shared site's 7 nearest atoms."], "structure": {"cell": {"a": 4.995, "b": 5.006, "c": 5.251, "beta": 97.43}, "sites": [[{"Zr": 0.625, "Cr": 0.375}, "4e", 0.2314, 0.0363, 0.2939], ["O", "4e", 0.0483, 0.752, 0.5385], ["O", "4e", 0.4456, 0.2041, 0.6216]], "relaxed_in": "r²SCAN", "starting_structure": "one between the relaxed ZrO2 and CrO2, both begun in the structure of ZrO2, which is a measured one from the Crystallography Open Database"}, "values": {"band_gap_eV": 2.74, "mixing_energy_meV_per_atom": 60.6, "interaction_parameter_eV_per_shared_site": 0.776, "formation_energy_eV_per_atom": -3.027, "net_spin_moment_μB_per_atom": 0.0, "mean_sizes_of_spin_moments_in_atomic_spheres_μB": {"Cr": 1.67}, "density_g_per_cm3": 5.54, "volume_Å3_per_atom": 10.84, "volume_above_vegards_law_percent": 1.7, "mean_nearest_neighbour_distances_Å": {"Zr–O": 2.16, "Cr–O": 2.06}}, "ground_state": {"method": "r²SCAN", "program": "dft", "energy_above_hull_meV_per_atom": 131}, "notes_on_the_results": {"notes": ["Among measured and predicted phases the hull is of ZrO2 (P2_1/c) and CrO2 (P4_2/mnm), and lies 70 meV per atom below the end members in this structure, from which the mixing energy is taken.", "The cell's spins were started in the antiferromagnetic order that was found for CrO2. No other start was tried, so a lower state may exist, and a real alloy's spins may be disordered. The mixing energy is taken from each end member's own lowest state, which for ZrO2 has no moments.", "The search for the arrangement kept half of the Cr atoms on the sites of each direction of spin, as a random alloy has them on average. The cell is partly ordered, since its pairs' correlations miss a random alloy's by up to 0.56, so its mixing energy may differ from a random alloy's.", "An angle of its cell lies 3° from the line between the end members', so it has sheared, and its values may differ from other compositions' for that reason.", "The structure is the supercell's average, in ZrO2's symmetry, and the atoms lie up to 0.49 Å from its sites. A learned potential took the relaxation's first steps, and DFT finished it.", "The formation energy is relative to antiferromagnetic bcc Cr, ω-Zr (lower in r²SCAN than its usual form) and O₂ molecules."]}, "run_times": {"this_property": ["r²SCAN single point, 2 runs (12 atoms): 11 s (72 k-points, spin-polarised) and 20 s (280 k-points) on 4 vCPUs (Intel Xeon).", "r²SCAN single point (48 atoms, 80 k-points, spin-polarised): 5.8 min on 16 vCPUs (Intel Xeon).", "r²SCAN relaxation (12 atoms, 72 k-points, 5 steps): 11 s on 4 vCPUs (Intel Xeon).", "r²SCAN relaxation (48 atoms, 48 k-points, spin-polarised, 5 steps): 2.7 min on 16 vCPUs (Intel Xeon).", "r²SCAN single point with band energies, 3 runs: from 6 s (12 atoms, 72 k-points, bands at 148 k-points) to 36 min (48 atoms, 80 k-points, bands at 180 k-points, spin-polarised) on 16 vCPUs (Intel Xeon), summing to 41 min.", "r²SCAN single point with band energies, 2 runs (12 atoms, 72 k-points): 5 s (bands at 31 k-points) and 10 s (bands at 10 k-points) on 4 vCPUs (Intel Xeon).", "The learned potential PET-OMat, first guess at the structure, which DFT may not use (12 atoms): 14 s on 4 vCPUs (AMD EPYC).", "r²SCAN single point, 15 runs (12 atoms): from 9 s (120 k-points, spin-polarised, light settings) to 30 s (150 k-points, spin-polarised, light settings) on 4 vCPUs (Intel Xeon), summing to 4.5 min.", "r²SCAN single point, 15 runs (spin-polarised): from 4 s (24 atoms, 60 k-points, light settings) to 37 s (12 atoms, 360 k-points) on 16 vCPUs, summing to 2.4 min.", "r²SCAN relaxation, 3 runs (12 atoms, spin-polarised): from 11 s (150 k-points, 9 steps) to 37 s (160 k-points, 7 steps) on 16 vCPUs, summing to 72 s.", "r²SCAN single point with band energies, 3 runs (12 atoms, 360 k-points, spin-polarised): from 8 s (bands at 17 k-points) to 16 s (bands at 327 k-points) on 16 vCPUs (AMD EPYC), summing to 33 s.", "The learned potential PET-OMat, relaxations of the shaken end members, with the choice of their supercell (48 atoms): 41 s on 4 vCPUs (AMD EPYC).", "icet and the learned potential PET-OMat, search for a special quasirandom structure, and its relaxation to start DFT from, 2 runs (48 atoms): 45 to 48 s each on 4 vCPUs (AMD EPYC).", "r²SCAN relaxation, unconverged, 2 runs (48 atoms, 48 k-points, spin-polarised): 3.8 min (6 steps) and 16 min (7 steps) on 16 vCPUs (Intel Xeon).", "HSE06 single point with band energies (48 atoms, 18 k-points, bands at 2 k-points, spin-polarised): 2.0 min on 32 vCPUs (AMD EPYC).", "Together these used 21 vCPU-hours.", "Its runs, timed or not, include those on its pure end members."]}}